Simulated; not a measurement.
{"film": "amorphous Nb₂O₅", "gas": "HBr", "bond": "Nb–O", "reaction": "Nb–O + HBr → Nb–Br + H–O", "method": "Plane-wave PAW DFT in VASP 6.6.1, at Γ, in fixed periodic cells with one molecule and no spin. The learned potential PET-MAD, with D3(BJ), proposed paths from each bond's roomiest sides, chose the bonds that DFT repeats, and chose the optimiser's steps. r²SCAN+rVV10 converged every minimum and saddle on its own forces at 400 eV, and relaxed down both sides of each saddle. Vibrations, and the energies that an outcome or a doubt quotes, are also at those settings. The other energies are single points at those structures, at 600 eV and with harder PAW datasets for most non-metals, in r²SCAN+rVV10, r²SCAN, rev-vdW-DF2 and PBE0-D3(BJ), of which the last three may prefer other structures. The top and the products were also tried as a triplet and with opposed spins, in r²SCAN+rVV10.", "cells": "The film is modelled by 6 periodic cells, with no surface, which were chosen from 8 for a low energy and a wide gap. First the learned potential PET-MAD-S 1.6 quenched them from the melt at a median of about 60 K/ps, with springs to keep hot anions from pairing. r²SCAN, in an earlier build of our DFT code, then aged each by keeping whichever of over 100 local disturbances lowered it, and r²SCAN+rVV10 relaxed it to zero stress. This record uses 3 of them, with their atoms relaxed again in VASP.", "atoms_in_a_cell": {"Nb": 30, "O": 75}, "check_against_measurements": "These reactions missed our check against the literature, which is thin, and covers only H₂O and H₂ at Si–O, Ge–O, Si–Si and Si–N. With zero-point energies, r²SCAN+rVV10's lowest energies of reaction were 0.5 to 1.6 eV under four measured enthalpies, in silica, a sodium silicate and amorphous silicon, with one sign right. That mean error of 1.1 eV, or 530% of their size, misses both our first mark of 35% and the looser 0.3 eV that replaced it. Looking afterwards, we found each measured value between our lowest and typical ones, so these quickly made cells' most strained bonds are probably weaker than those that such measurements see. Only two of three measured orders were right, as H₂ came out harder to free from silicon than from its nitride. Two barriers met their mark of 25% on average, which says little: H₂'s release from silicon was 36% too high, and SiO₂'s typical barrier for H₂O matched a value that a model only extrapolates from the growth of cracks.", "known_errors": "In 14 such reactions of small molecules, all four functionals put the top too low against CCSD(T), by 0.16 to 0.23 eV on average (12 to 18%). So their agreement doesn't bound the error, and a rate may be 10³ to 10⁴ times too high at 25 °C, though tunnelling would raise the true one. Their energies of reaction were 0.03 to 0.05 eV off (4 to 8%). At 26 bonds in films, none of them a sulphide or selenide, our second DFT code agreed in r²SCAN+rVV10 to about 0.01 eV (1 to 2%). So did a 2×2×2 mesh, but for In₂O₃ and silicon's Si–Si, where it was 0.05 to 0.08 eV higher (3 to 13%). The search can miss the molecule's lowest pose near a bond, which leaves a barrier too low. The rest is by the learned potential. In a cell twice as wide, tops moved by 0.05 eV on average (3%) and products by 0.08 eV (13%), mostly down. The choice of random bonds leaves a typical value unsure by about 0.2 eV (11% of a top, and 27% of an energy of reaction), and a lowest value depends on these cells' few most strained bonds. The search is less sure in a film with a metal. In three of six such cases, twice the effort found a top or products 0.3 to 0.4 eV lower (about half the lowest values' mean size). It moved medians by up to 0.4 eV (45% of their mean size) for H₂O, and by up to 1.9 eV (160%) for HBr in Al₂O₃, so a large molecule's typical values in a dense film mean little.", "definitions": "The molecule H–Y splits across one of the film's bonds M–X, to give M–Y and X–H. Here M is Nb, X is O, and Y is the molecule's Br. At a metal, Y usually ends among several cations, of which M is only one and needn't be the nearest, so a film's different bonds can give much the same products. Energies over the free gas include the strain of making room in a cell of fixed volume, which a surface would spare, and which can outweigh the bonds' own energies in a dense film or for a large molecule. The molecule reacts alone, inside the film. A second molecule, a surface, a charge or a radical can lower the barrier greatly. Other reactions, as where H goes to an atom that isn't bonded to M, weren't searched, and may be easier or end lower. These products too may lie lower once they have moved further apart. The top is the path's highest saddle, and the barrier counts from the lowest minimum found before it, which is usually the intact molecule near the bond or bound to M. Its way through the film to that minimum isn't included, and may be the slower step. The potential also proposed other forms of the molecule and of the products near the path's two ends, and the ways between those and the path weren't followed. The energy of reaction is that of the products' lowest form found. Where the film relaxed lower once the gas was taken away, energies count from that. Rates are for one bond, by harmonic transition-state theory, with no tunnelling or back reaction. Only the molecule, M, X and X's own H vibrate, none more softly than 60 cm⁻¹. A prefactor goes with the barrier as given, and so holds the zero-point term. The rate at 1 bar is the rate once there times the chance that a molecule is there, in equilibrium with an ideal gas, and free energies have each gas at 1 bar. The film needn't last at these temperatures.", "search": "The cells have 515 such bonds. The potential searched 24 at random, and 24 more whose tops or products were their cell's lowest in a quicker look at the rest. At the random ones it found the molecule splitting at another bond first at 9, products that didn't last at 7, a saddle at 4, no path at 2 and the molecule falling apart once it was put there at 2. Those counts aren't DFT's.", "summary_eV": {"the lowest top over the free gas": {"note": "Of the 6 bonds studied, the molecule falls apart from a start with the bond already open at 1, splits at another bond first at 3 and falls apart with no barrier once it's put there at 1. The lowest start from which it falls apart lies about 0.1 eV over the free gas, in r²SCAN+rVV10. By the potential, the molecule splits at another bond first at 9 of 24 random bonds, so it may have easier ways to react."}, "the barrier at the bond with the lowest top": {"note": "Of the 6 bonds studied, the molecule falls apart from a start with the bond already open at 1, splits at another bond first at 3 and falls apart with no barrier once it's put there at 1. By the potential, the molecule splits at another bond first at 9 of 24 random bonds, so it may have easier ways to react."}, "the lowest energy of reaction": {"r²SCAN+rVV10": -1.13, "r²SCAN": -0.72, "rev-vdW-DF2": -0.98, "PBE0-D3(BJ)": -1.08, "note": "M and X stay bonded."}, "a typical top over the free gas": {"note": "Of the 3 typical bonds studied, the molecule splits at another bond first at 2."}, "a typical barrier": {"note": "None is given at a metal, where it would mostly measure dragging a bound molecule from another cation to a crowded bond."}, "a typical energy of reaction": {"r²SCAN+rVV10": -0.06, "r²SCAN": 0.39, "rev-vdW-DF2": 0.05, "PBE0-D3(BJ)": 0.1, "note": "It's over 3 bonds. The potential found a path of this reaction's own at only 6 of 24 random bonds. M and X stay bonded at 3 of them."}}, "methods_agree_on": {"the sign of the lowest energy of reaction": true, "the sign of a typical energy of reaction": false, "the order of their energies of reaction": false}, "bonds": [{"cell": 1, "atoms_M_and_X": [29, 105], "chosen_for": "being typical", "outcome": "The path has one saddle. The products' lowest form is 0.19 eV under the path's own end. M and X stay bonded in the products.", "over_the_free_gas_and_the_bare_film_eV": {"before the top": {"r²SCAN+rVV10": 0.87, "r²SCAN": 1.34, "rev-vdW-DF2": 0.91, "PBE0-D3(BJ)": 0.82}, "top": {"r²SCAN+rVV10": 1.06, "r²SCAN": 1.52, "rev-vdW-DF2": 1.11, "PBE0-D3(BJ)": 1.01}, "products": {"r²SCAN+rVV10": 0.12, "r²SCAN": 0.59, "rev-vdW-DF2": 0.2, "PBE0-D3(BJ)": 0.11}}, "barrier_eV": {"r²SCAN+rVV10": 0.18, "r²SCAN": 0.18, "rev-vdW-DF2": 0.19, "PBE0-D3(BJ)": 0.19}, "r²SCAN+rVV10": {"zero-point_energies_to_add_eV": {"before the top": 0.07, "top": 0.05, "products": 0.16}, "top's_imaginary_wavenumber_with_the_rest_of_the_film_held_per_cm": 420, "bare_film": {"M's_neighbours_Å": "O 1.87, O 1.94, O 1.95, O 2.04, O 2.12, O 2.22, O 2.56", "X's_neighbours_Å": "Nb 1.89, Nb 1.94", "angles_at_X_from_M_degrees": [166], "distances_Å": {"M–X": 1.94}, "Bader_charges": {"M": 2.83, "X": -1.12}, "gap_at_Γ_eV": {"r²SCAN+rVV10": 3.07, "PBE0-D3(BJ)": 4.86}}, "before the top": {"distances_Å": {"M–X": 2.0, "M–Y": 2.87, "Y–H": 1.45, "X–H": 3.38}, "Bader_charges": {"M": 2.8, "X": -1.09, "Y": -0.11, "H": 0.23}, "Y's_neighbours_Å": "H 1.45, Nb 2.87, Nb 3.22", "gap_at_Γ_eV": {"r²SCAN+rVV10": 2.84, "PBE0-D3(BJ)": 4.5}}, "top": {"distances_Å": {"M–X": 2.05, "M–Y": 2.98, "Y–H": 1.45, "X–H": 1.79}, "Bader_charges": {"M": 2.8, "X": -1.11, "Y": -0.13, "H": 0.23}, "gap_at_Γ_eV": {"r²SCAN+rVV10": 2.91, "PBE0-D3(BJ)": 4.54}}, "products": {"distances_Å": {"M–X": 2.17, "M–Y": 2.74, "Y–H": 3.22, "X–H": 1.0}, "Bader_charges": {"M": 2.78, "X": -1.26, "Y": -0.46, "H": 0.65}, "Y's_neighbours_Å": "Nb 2.74, Nb 2.80", "other_bonds_changed": {"made": {"Nb–Br(Y)": 1}}, "gap_at_Γ_eV": {"r²SCAN+rVV10": 2.15, "PBE0-D3(BJ)": 3.72}}, "atoms_about_M_at_the_top_Å": "Nb(M) 0.00 0.00 0.00; O -0.43 -1.66 -0.75; O -1.89 -0.01 0.25; O(X) 1.76 -0.94 0.46; O 0.45 0.42 -2.01; O 0.17 1.28 1.69; O -0.56 2.10 -0.45; O -0.16 -1.07 2.21; H(H) 2.62 0.34 -0.45; Br(Y) 2.38 1.77 -0.32; O 2.20 -1.98 -2.07; Nb 3.27 -1.74 1.21; O 3.83 0.01 1.84; O 2.69 -3.61 0.20; O 2.63 -2.34 2.89; O 4.38 -1.84 -0.34; O 3.17 4.21 -1.04; O 5.14 2.20 -0.15", "rates": {"25 °C": {"log10_prefactor_per_s": 13.2, "log10_rate_once_there_per_s": 10.1, "log10_rate_at_1_bar_per_s": -13.7, "its_range_over_the_methods": [-21.5, -12.9], "free_energy_of_reaction_eV": 0.75}, "400 °C": {"log10_prefactor_per_s": 13.1, "log10_rate_once_there_per_s": 11.8, "log10_rate_at_1_bar_per_s": -3.2, "its_range_over_the_methods": [-6.7, -2.9], "free_energy_of_reaction_eV": 1.37}, "900 °C": {"log10_prefactor_per_s": 13.1, "log10_rate_once_there_per_s": 12.4, "log10_rate_at_1_bar_per_s": 0.5, "its_range_over_the_methods": [-1.5, 0.7], "free_energy_of_reaction_eV": 2.18}}}}, {"cell": 2, "atoms_M_and_X": [16, 77], "chosen_for": "a low top", "outcome": "With the bond already open, the molecule falls apart. It was let go from a structure that the potential had relaxed with the molecule held together, which is no minimum, and which r²SCAN+rVV10 at 400 eV puts about 0.2 eV over the free gas. In the settled film from which these energies count, M and X have parted with no gas.", "over_the_free_gas_and_the_bare_film_eV": {"products": {"r²SCAN+rVV10": -1.0, "r²SCAN": -0.55, "rev-vdW-DF2": -0.8, "PBE0-D3(BJ)": -1.0}}, "r²SCAN+rVV10": {"zero-point_energies_to_add_eV": {"products": 0.15}, "film_relaxed_lower_by_eV": 0.66, "bare_film": {"M's_neighbours_Å": "O 1.82, O 1.83, O 1.97, O 1.97, O 2.10", "X's_neighbours_Å": "Nb 1.90, Nb 1.96", "angles_at_X_from_M_degrees": [113, 134], "distances_Å": {"M–X": 3.39}, "Bader_charges": {"M": 2.77, "X": -1.08}, "gap_at_Γ_eV": {"r²SCAN+rVV10": 3.24, "PBE0-D3(BJ)": 5.05}}, "products": {"distances_Å": {"M–X": 3.42, "M–Y": 2.8, "Y–H": 2.7, "X–H": 0.98}, "Bader_charges": {"M": 2.73, "X": -1.27, "Y": -0.58, "H": 0.66}, "Y's_neighbours_Å": "Nb 2.80, Nb 3.01", "other_bonds_changed": {"made": {"Nb–O": 4, "Nb–Br(Y)": 1, "Nb(M)–O": 1}, "parted": {"Nb–O": 2}}, "gap_at_Γ_eV": {"r²SCAN+rVV10": 2.39, "PBE0-D3(BJ)": 3.98}}, "atoms_about_M_in_the_products_Å": "Nb(M) 0.00 0.00 0.00; O 1.01 1.43 0.54; O 1.10 -1.19 -0.89; O -1.03 -0.32 1.70; O -1.89 0.45 -0.65; O 1.09 -1.17 1.47; H(H) 2.24 1.43 -0.82; Br(Y) 0.13 1.25 -2.50; O(X) 2.98 1.03 -1.32; O 3.35 -0.24 0.94; Nb 0.74 3.44 0.73; O 1.53 3.61 -0.99; O 3.67 -1.65 -1.25; Nb 4.70 0.35 -0.37; Nb 3.42 1.26 -3.29; O 2.72 2.96 -3.22; O 5.12 2.07 -0.09; O 5.04 0.57 -2.36", "rates": {"25 °C": {"free_energy_of_reaction_eV": -0.39}, "400 °C": {"free_energy_of_reaction_eV": 0.19}, "900 °C": {"free_energy_of_reaction_eV": 0.94}}}}, {"cell": 2, "atoms_M_and_X": [28, 96], "chosen_for": "low products", "outcome": "By the potential, the molecule splits at another bond first, so only these products are given, as DFT relaxed them from the potential's. M and X stay bonded in the products.", "over_the_free_gas_and_the_bare_film_eV": {"products": {"r²SCAN+rVV10": -0.81, "r²SCAN": -0.36, "rev-vdW-DF2": -0.55, "PBE0-D3(BJ)": -0.87}}, "r²SCAN+rVV10": {"zero-point_energies_to_add_eV": {"products": 0.17}, "bare_film": {"M's_neighbours_Å": "O 1.84, O 1.90, O 1.98, O 1.99, O 2.15, O 2.19", "X's_neighbours_Å": "Nb 2.02, Nb 2.15, Nb 2.15", "angles_at_X_from_M_degrees": [100, 103], "distances_Å": {"M–X": 2.15}, "Bader_charges": {"M": 2.82, "X": -1.2}, "gap_at_Γ_eV": {"r²SCAN+rVV10": 3.1, "PBE0-D3(BJ)": 4.87}}, "products": {"distances_Å": {"M–X": 2.15, "M–Y": 2.46, "Y–H": 3.06, "X–H": 1.0}, "Bader_charges": {"M": 2.69, "X": -1.28, "Y": -0.47, "H": 0.66}, "Y's_neighbours_Å": "Nb 2.46", "other_bonds_changed": {"made": {"Nb–O": 4}, "parted": {"Nb–O": 3, "Nb(M)–O": 1}}, "gap_at_Γ_eV": {"r²SCAN+rVV10": 2.53, "PBE0-D3(BJ)": 4.08}}, "atoms_about_M_in_the_products_Å": "Nb(M) 0.00 0.00 0.00; O -0.08 -0.84 1.60; O -0.52 -1.20 -1.34; O 1.98 -0.44 -0.07; O(X) 1.05 1.78 0.57; O 0.04 1.30 -1.83; Br(Y) -2.13 1.10 0.56; H(H) 0.61 2.22 1.36; Nb 3.06 1.06 0.74; Nb 1.01 2.95 -1.50; O 2.68 1.77 -1.30; O -0.47 3.59 -0.24; O -0.47 2.85 2.49; O 2.85 0.84 2.53; O 3.27 3.12 0.96; O -4.54 0.48 -0.83; Nb -0.96 4.39 1.29; O 0.81 5.09 1.75", "rates": {"25 °C": {"free_energy_of_reaction_eV": -0.19}, "400 °C": {"free_energy_of_reaction_eV": 0.42}, "900 °C": {"free_energy_of_reaction_eV": 1.21}}}}, {"cell": 3, "atoms_M_and_X": [14, 104], "chosen_for": "a low top", "outcome": "Once put beside the bond, the molecule falls apart with no barrier. It was let go from a structure that the potential had relaxed with the molecule held together, which is no minimum, and which r²SCAN+rVV10 at 400 eV puts about 0.1 eV over the free gas. M and X stay bonded in the products.", "over_the_free_gas_and_the_bare_film_eV": {"products": {"r²SCAN+rVV10": -1.13, "r²SCAN": -0.72, "rev-vdW-DF2": -0.98, "PBE0-D3(BJ)": -1.08}}, "r²SCAN+rVV10": {"zero-point_energies_to_add_eV": {"products": 0.15}, "bare_film": {"M's_neighbours_Å": "O 1.80, O 1.87, O 1.92, O 1.92, O 2.09", "X's_neighbours_Å": "Nb 1.83, Nb 2.09", "angles_at_X_from_M_degrees": [127], "distances_Å": {"M–X": 2.09}, "Bader_charges": {"M": 2.84, "X": -1.09}, "gap_at_Γ_eV": {"r²SCAN+rVV10": 3.3, "PBE0-D3(BJ)": 5.09}}, "products": {"distances_Å": {"M–X": 2.32, "M–Y": 2.75, "Y–H": 2.56, "X–H": 0.97}, "Bader_charges": {"M": 2.79, "X": -1.26, "Y": -0.59, "H": 0.64}, "Y's_neighbours_Å": "Nb 2.75, Nb 2.90", "other_bonds_changed": {"made": {"Nb–Br(Y)": 1, "Nb–O": 1}}, "gap_at_Γ_eV": {"r²SCAN+rVV10": 2.67, "PBE0-D3(BJ)": 4.26}}, "atoms_about_M_in_the_products_Å": "Nb(M) 0.00 0.00 0.00; O -1.48 -0.08 1.02; O 0.65 1.63 0.63; O -0.74 0.72 -1.64; O 1.15 -1.12 1.12; O(X) -0.89 -2.08 -0.53; Br(Y) 1.60 -0.99 -2.00; H(H) -0.22 -2.53 -1.08; Nb -0.65 0.16 -3.43; O 3.30 1.10 -0.79; Nb -2.78 -2.15 -1.25; O -1.52 -1.74 -2.98; O -3.31 -2.05 0.56; O 0.79 -3.23 -3.82; O -0.44 -4.94 -1.63", "rates": {"25 °C": {"free_energy_of_reaction_eV": -0.52}, "400 °C": {"free_energy_of_reaction_eV": 0.06}, "900 °C": {"free_energy_of_reaction_eV": 0.81}}}}, {"cell": 3, "atoms_M_and_X": [16, 100], "chosen_for": "being typical", "outcome": "By the potential, the molecule splits at another bond first, so only these products are given, as DFT relaxed them from the potential's. M and X stay bonded in the products.", "over_the_free_gas_and_the_bare_film_eV": {"products": {"r²SCAN+rVV10": -0.17, "r²SCAN": 0.27, "rev-vdW-DF2": -0.05, "PBE0-D3(BJ)": 0.0}}, "r²SCAN+rVV10": {"zero-point_energies_to_add_eV": {"products": 0.15}, "bare_film": {"M's_neighbours_Å": "O 1.81, O 1.88, O 1.90, O 2.01, O 2.04", "X's_neighbours_Å": "Nb 1.84, Nb 2.01", "angles_at_X_from_M_degrees": [141], "distances_Å": {"M–X": 2.01}, "Bader_charges": {"M": 2.82, "X": -1.14}, "gap_at_Γ_eV": {"r²SCAN+rVV10": 3.3, "PBE0-D3(BJ)": 5.09}}, "products": {"distances_Å": {"M–X": 2.39, "M–Y": 2.81, "Y–H": 4.83, "X–H": 0.97}, "Bader_charges": {"M": 2.78, "X": -1.24, "Y": -0.55, "H": 0.65}, "Y's_neighbours_Å": "Nb 2.73, Nb 2.81", "other_bonds_changed": {"made": {"Nb–Br(Y)": 1}}, "gap_at_Γ_eV": {"r²SCAN+rVV10": 2.73, "PBE0-D3(BJ)": 4.3}}, "atoms_about_M_in_the_products_Å": "Nb(M) 0.00 0.00 0.00; O 0.86 1.14 -1.19; O 1.31 -0.72 1.11; O -0.91 1.34 0.98; O -1.56 -0.80 -0.76; O(X) -1.09 -1.15 1.79; H(H) -0.57 -0.76 2.52; Br(Y) 0.82 -1.82 -1.98; Nb -1.80 -1.34 -2.61; O 1.38 0.52 3.49; Nb -1.58 -3.05 1.98; O -0.38 -3.20 3.41; O -3.44 -2.77 1.71; O -0.10 -0.95 5.21; O -2.68 -2.12 4.16", "rates": {"25 °C": {"free_energy_of_reaction_eV": 0.43}, "400 °C": {"free_energy_of_reaction_eV": 1.01}, "900 °C": {"free_energy_of_reaction_eV": 1.74}}}}, {"cell": 3, "atoms_M_and_X": [30, 74], "chosen_for": "being typical", "outcome": "By the potential, the molecule splits at another bond first, so only these products are given, as DFT relaxed them from the potential's. M and X stay bonded in the products.", "over_the_free_gas_and_the_bare_film_eV": {"products": {"r²SCAN+rVV10": -0.11, "r²SCAN": 0.32, "rev-vdW-DF2": 0.0, "PBE0-D3(BJ)": 0.18}}, "r²SCAN+rVV10": {"zero-point_energies_to_add_eV": {"products": 0.15}, "bare_film": {"M's_neighbours_Å": "O 1.71, O 1.91, O 1.98, O 2.07, O 2.22", "X's_neighbours_Å": "Nb 1.91, Nb 2.01", "angles_at_X_from_M_degrees": [151], "distances_Å": {"M–X": 1.91}, "Bader_charges": {"M": 2.7, "X": -1.18}, "gap_at_Γ_eV": {"r²SCAN+rVV10": 3.3, "PBE0-D3(BJ)": 5.09}}, "products": {"distances_Å": {"M–X": 2.19, "M–Y": 2.39, "Y–H": 3.04, "X–H": 0.98}, "Bader_charges": {"M": 2.64, "X": -1.29, "Y": -0.39, "H": 0.65}, "Y's_neighbours_Å": "Nb 2.39", "other_bonds_changed": {"made": {"Nb–O": 2, "Nb–O(X)": 1}, "parted": {"Nb–O(X)": 1, "Nb–O": 1}}, "gap_at_Γ_eV": {"r²SCAN+rVV10": 3.06, "PBE0-D3(BJ)": 4.84}}, "atoms_about_M_in_the_products_Å": "Nb(M) 0.00 0.00 0.00; O -0.44 -1.24 1.32; O 1.45 1.33 -0.36; O 0.32 -1.82 -0.79; O(X) 0.11 1.25 1.80; O 0.39 0.04 -2.17; Br(Y) -2.20 0.72 -0.62; H(H) -0.73 1.76 1.83; O 2.60 0.79 2.40; O 0.11 3.89 0.20; O -2.25 0.63 3.32; O -1.97 3.04 1.84; Nb 1.39 1.89 3.41; O -0.27 2.07 4.33; Nb -3.31 2.31 2.91; O -5.12 0.17 -0.77", "rates": {"25 °C": {"free_energy_of_reaction_eV": 0.48}, "400 °C": {"free_energy_of_reaction_eV": 1.05}, "900 °C": {"free_energy_of_reaction_eV": 1.79}}}}], "run_times": ["r²SCAN+rVV10 relaxation of the film alone, in VASP, 3 runs (105 atoms): 1,381 to 1,860 s each on 16 vCPUs (AMD EPYC).", "a search for the reaction's paths with the learned potential PET-MAD and D3(BJ), 3 runs (107 atoms): 10,129 to 11,409 s each on 8 vCPUs (AMD EPYC).", "r²SCAN+rVV10 search for the saddle and its two sides, in VASP, with the learned potential PET-MAD choosing the steps, 3 runs (107 atoms): 1,179 to 4,011 s each on 16 vCPUs (AMD EPYC).", "r²SCAN+rVV10 relaxation of the products, in VASP, with the learned potential PET-MAD choosing the steps, 6 runs (107 atoms): 500 to 721 s each on 16 vCPUs (AMD EPYC, Intel Xeon).", "single points in r²SCAN+rVV10, then rev-vdW-DF2, then r²SCAN, then PBE0-D3(BJ), in VASP, 13 runs (2 to 107 atoms): 338 to 5,834 s each on 16 vCPUs (AMD EPYC, Intel Xeon).", "r²SCAN+rVV10 vibrations of the reacting atoms, by finite differences, in VASP, 14 runs (105 to 107 atoms): 1,033 to 3,678 s each on 16 vCPUs (AMD EPYC, Intel Xeon).", "r²SCAN+rVV10 single points with no spin, opposed spins and as a triplet, in VASP, 7 runs (107 atoms): 1,188 to 3,898 s each on 16 vCPUs (AMD EPYC, Intel Xeon).", "r²SCAN+rVV10 relaxation of the film once the gas is taken out, in VASP, with the learned potential PET-MAD choosing the steps, 6 runs (105 atoms): 725 to 2,606 s each on 16 vCPUs (AMD EPYC, Intel Xeon).", "r²SCAN+rVV10 relaxation and vibrations of the free gas, in VASP (2 atoms): 370 s on 16 vCPUs (AMD EPYC)."]}